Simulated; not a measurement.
{"formula": "HfTe3", "space_group": "P2_1/m", "property": "orbital make-up of the electronic states", "method": {"name": "r²SCAN+rVV10, with Löwdin's projections of the states", "program": "our DFT code", "known_error": "In our tests on 61 crystals, our DFT code and VASP agreed within 0.05 eV on a centre and 1 point on a share nine times in ten, but another choice of orbitals often changes a share by 10 to 60% of itself, and typically moves a centre by 0.1 eV, or by 0.3 for an early metal's d and 0.7 for a metal's p."}, "notes": ["Our DFT code projects the states on free atoms' orbitals, made orthogonal by Löwdin's method, and our own script averages over energy, so counts and shares are approximate.", "A shell's centre is the mean energy of the middle 80% of its filled states, over all its element's atoms, and its marks are the means around their 10% and 90% points. Its count includes its share of the bonds, so a formally empty shell has one too.", "Energies are from the Fermi level, and states are counted down to −17 eV. A shell may have gaps between its marks, so its centre is a mean and needn't be a level. Weight in a distant band can pull a mark far out, and the centre too.", "Densities of states are of both spins, and are converged to about 5%, except beside narrow peaks and in dips. Those at the Fermi level are averaged over about 0.1 eV, so beside a steep edge they take in its tail.", "The rest of the states lies in shells that aren't named, such as most elements' outer s, or in no orbital, as between the atoms. Most metals' empty p shells aren't projected on, so their neighbours' counts and shares take in part of that weight.", "These states are calculated without spin–orbit coupling, which would split Hf 5d and Te 5p."], "values": {"filled_shells": {"Hf 5d": {"electrons_per_atom": 3.0, "centre_eV": null, "lower_mark_eV": null, "upper_mark_eV": -0.8}, "Te 5s": {"electrons_per_atom": 1.8, "centre_eV": -11.18, "lower_mark_eV": -12.8, "upper_mark_eV": -7.1}, "Te 5p": {"electrons_per_atom": 4.2, "centre_eV": -2.81, "lower_mark_eV": -5.5, "upper_mark_eV": -0.9}}, "states_at_the_fermi_level_per_eV_per_atom": 0.3, "mean_states_per_eV_per_atom_in_ranges_from_the_fermi_level": {"−1.5 to 0 eV": 0.69, "−0.3 to 0 eV": 0.27, "0 to 0.3 eV": 0.26, "0 to 1.5 eV": 0.21}, "shares_at_the_fermi_level_percent": {"Te 5p": 79, "Hf 5d": 14, "Te 5s": 4, "the rest": 3}, "states_at_the_fermi_level_per_eV_per_atom_of_its_element": {"Hf 5d": 0.18, "Te 5s": 0.015, "Te 5p": 0.32}}, "structure": {"cell": {"a": 5.891, "b": 3.918, "c": 10.19, "beta": 98.04}, "sites": [["Hf", "2e", 0.2102, 0.25, 0.3334], ["Te", "2e", 0.0718, 0.25, 0.8291], ["Te", "2e", 0.5926, 0.25, 0.8346], ["Te", "2e", 0.7367, 0.25, 0.4487]], "relaxed_in": "r²SCAN+rVV10", "starting_structure": "a calculated one from the Materials Project"}, "ground_state": {"method": "r²SCAN+rVV10", "program": "our DFT code", "energy_above_hull_meV_per_atom": 13, "magnetic_order": "none"}, "notes_on_the_results": {"notes": ["Part of Hf 5d lies far down, among the s bands, which pull its lower mark down to −8.8 eV, and can pull its centre too, which comes out at −2.73 eV, so neither is given as a value.", "Within 1.5 eV of the Fermi level the density of states, per eV and atom and averaged over about 0.1 eV, is highest (1.31) at −1.30 eV. Within 1.5 eV of the Fermi level it is lowest (0.14) at +0.40 eV."]}, "run_times": {"this_property": ["Our DFT code, r²SCAN+rVV10 single point with density of states (8 atoms, 216 k-points, 1,309-point k-mesh for the density of states): 67 s on 16 vCPUs (AMD EPYC)."]}}